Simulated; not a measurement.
{"formula": "NOBr", "space_group": "P2_1/c", "property": "effective masses", "method": {"name": "r²SCAN+rVV10 without spin–orbit coupling or phonons, as the bare bands' conductivity masses, averaged over each edge's carriers at 300 K", "program": "The DFT code and BoltzTraP2 26.3.1", "known_error": "We have no test on crystals of molecules, whose masses depend strongly on the functional, and whose real carriers often hop as small polarons."}, "notes": ["A carrier's mass is the harmonic mean over directions.", "The distance to the next band is the least at one k-point, among the states within 0.1 eV of the edge.", "Coordinates of k are in the reciprocal axes of the conventional cell."], "caution": "The crystal's structure or ground state is in some doubt; see the notes after the results.", "values": {"electron_mass_mₑ": 2.1, "electron_masses_by_direction_mₑ": {"at 6° from c": 1.1, "along b": 3.2, "at 6° from the normal to the bc plane": 4.6}, "electron_density_of_states_mass_mₑ": 4.0, "effective_density_of_conduction_states_at_300_K_per_cm3": 2e+20, "conduction_bottom_at": "near k = (0.5, 0.38, 0)", "distance_to_the_next_conduction_band_eV": 0.0, "hole_mass_mₑ": 2.2, "hole_masses_by_direction_mₑ": {"at 7° from the normal to the ab plane": 1.3, "along b": 2.7, "at 7° from a": 4.9}, "hole_density_of_states_mass_mₑ": 6.0, "effective_density_of_valence_states_at_300_K_per_cm3": 3.6e+20, "valence_top_at": "near k = (0, 0.25, 0)", "distance_to_the_next_valence_band_eV": 0.02}, "structure": {"cell": {"a": 6.174, "b": 4.419, "c": 9.595, "beta": 113.43}, "sites": [["N", "4e", 0.1979, 0.083, 0.4247], ["Br", "4e", 0.2156, 0.7568, 0.6756], ["O", "4e", 0.3246, 0.2245, 0.9556]], "relaxed_in": "r²SCAN+rVV10", "starting_structure": "a calculated one from the Materials Project"}, "ground_state": {"method": "r²SCAN+rVV10", "program": "dft", "energy_above_hull_meV_per_atom": 177, "magnetic_order": "none"}, "notes_on_the_results": {"notes": ["The remaining notes are on the crystal's structure and ground state.", "The crystal's relaxation moved far from the starting structure.", "In our tests on crystals of molecules, so narrow a gap in r²SCAN+rVV10 was typically 25 to 40% narrower than HSE06's, which may itself be too narrow."]}, "run_times": {"this_property": ["r²SCAN+rVV10 single point with band energies, 5 runs (12 atoms, 36 k-points): from 6 s to 12 s (both of those: bands at 320 k-points) on 16 vCPUs, summing to 46 s.", "r²SCAN+rVV10 single point with band energies (12 atoms, 36 k-points, bands at 2 k-points): 7 s on 4 vCPUs (Intel Xeon).", "BoltzTraP2, band interpolation and Boltzmann transport (12 atoms, 9 bands, 583 irreducible k-points): 11 s on 4 vCPUs (AMD EPYC).", "Together these used 13 vCPU-minutes."]}}